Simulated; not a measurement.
{"formula": "TaVSi4", "space_group": "P2", "property": "plasma frequency and Fermi velocity", "method": {"name": "r²SCAN", "program": "The DFT code and BoltzTraP2 26.3.1", "known_error": "In our tests on 28 metals, its plasma frequencies missed the measured ones by 13% in the median and were mostly too high, most of all in the magnets Fe and FeSn, at 1.7 and 2.6 times the measured."}, "notes": ["BoltzTraP2 interpolated the bands from 708 irreducible k-points. The sums over the Fermi surface are at 300 K, without spin–orbit coupling. The plasma frequency is Drude's, unscreened. All electrons are taken to have one mean free path λ, which isn't calculated. Correlations that make electrons heavier are left out."], "values": {"plasma_frequency_eV": 2.85, "rms_fermi_velocity_1e5_m_per_s": 3.22, "resistivity_times_mean_free_path_1e-16_ohm_m2": 23.0, "lowest_plasma_frequency_eV": 2.38, "highest_plasma_frequency_eV": 3.56, "resistivity_times_mean_free_path_along_best_axis_1e-16_ohm_m2": 22.0, "resistivity_times_mean_free_path_along_worst_axis_1e-16_ohm_m2": 24.0}, "structure": {"cell": {"a": 4.651, "b": 12.892, "c": 4.672, "beta": 119.6}, "sites": [["Ta", "1a", 0, 0, 0], ["Ta", "1a", 0, 0.497, 0], ["Ta", "1c", 0.5, 0.6629, 0], ["V", "1b", 0, 0.33, 0.5], ["V", "1b", 0, 0.8332, 0.5], ["V", "1c", 0.5, 0.1633, 0], ["Si", "2e", 0.1778, 0.668, 0.3446], ["Si", "2e", 0.1807, 0.1676, 0.3482], ["Si", "2e", 0.3354, 0.4926, 0.6545], ["Si", "2e", 0.3369, 0.9993, 0.6615], ["Si", "2e", 0.3435, 0.8325, 0.1849], ["Si", "2e", 0.3449, 0.3265, 0.1769]], "relaxed_in": "r²SCAN", "starting_structure": "a calculated one from the Materials Project"}, "ground_state": {"method": "r²SCAN", "program": "dft", "energy_above_hull_meV_per_atom": 24, "magnetic_order": "none"}, "notes_on_the_results": {"notes": ["The plasma frequency is 3.56 eV along b, 2.45 at 17° from a and 2.38 at 17° from the normal to the ab plane, with a root mean square of 2.85. On their own k-mesh, these sums have 0.41 states per eV and atom at the Fermi level.", "The resistivity times λ is 22.0 × 10⁻¹⁶ Ω m² at 20° from a, 23.1 at 20° from the normal to the ab plane and 24.0 along b, with a harmonic mean of 23.0."]}, "run_times": {"this_property": ["r²SCAN single point with band energies, 5 runs (18 atoms, 225 k-points): from 26 s (bands at 104 k-points) to 61 s (bands at 320 k-points) on 16 vCPUs (AMD EPYC), summing to 3.5 min.", "BoltzTraP2, band interpolation and Boltzmann transport, 3 runs (18 atoms, 7 bands): from 5 s (104 irreducible k-points) to 6 s (708 irreducible k-points) on 4 vCPUs (Intel Xeon), summing to 16 s.", "Together these used 57 vCPU-minutes."]}}